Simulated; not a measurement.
{"formula": "SrLaAgS3", "space_group": "C2/m", "property": "band gap under pressure", "method": {"name": "r²SCAN+rVV10, from cells of slightly less and more volume with the shape and atoms relaxed, at 0 K", "program": "dft", "known_error": "In our tests of r²SCAN on nine mostly stiff crystals without moments, the gap's dE/d ln V was on average 1.0 eV from the measured one and its dE/dP 7 meV per GPa, though a soft crystal's error per GPa can be many times that."}, "notes": ["The remaining notes are on the crystal's structure and ground state.", "r²SCAN+rVV10 puts Cu's and Ag's filled d levels too high, so such a compound's gap is typically 0.6 to 1.1 eV too narrow, and can close."], "values": {"gap_slope_with_pressure_meV_per_GPa": -55.3, "gap_slope_with_log_volume_eV": 3.22, "least_direct_gap_slope_with_log_volume_eV": 3.18, "hydrostatic_bulk_modulus_GPa": 58.2}, "structure": {"cell": {"a": 17.888, "b": 4.085, "c": 8.396, "beta": 104.45}, "sites": [["Ag", "4i", 0.0204, 0, 0.7096], ["Sr", "4i", 0.3707, 0, 0.9302], ["La", "4i", 0.3358, 0, 0.407], ["S", "2a", 0, 0, 0], ["S", "2d", 0, 0.5, 0.5], ["S", "4i", 0.1703, 0, 0.3518], ["S", "4i", 0.177, 0, 0.8358]], "relaxed_in": "r²SCAN+rVV10", "starting_structure": "a calculated one, made by putting other elements into a structure from the Materials Project or the Crystallography Open Database and relaxing it with the learned potential PET-OMat"}, "ground_state": {"method": "r²SCAN+rVV10", "program": "dft", "energy_above_hull_meV_per_atom": 49, "band_gap_eV": 1.28, "magnetic_order": "none"}, "notes_on_the_results": {"notes": ["With 2% less and more volume (steps of 0.02 in ln V), and the shape and atoms relaxed, the pressure changes by +1.22 and −1.11 GPa, which is a bulk modulus of 58.2 GPa. Each 1% of volume changes a by 0.45%, b by 0.28% and c by 0.26%, and the angles too.", "The r²SCAN+rVV10 gap changes by −64 meV when squeezed and by +65 meV when stretched, so dE/d ln V is 3.22 eV and dE/dP is −55.3 meV per GPa.", "The least direct gap changes by −63 meV when squeezed and by +65 meV when stretched, so its dE/d ln V is 3.18 eV and its dE/dP is −54.7 meV per GPa."]}, "run_times": {"this_property": ["r²SCAN+rVV10 relaxation in a fixed cell, 7 runs (12 atoms, 135 k-points): from 10 s (1 step) to 24 s (4 steps) on 16 vCPUs, summing to 1.9 min.", "r²SCAN+rVV10 single point with band energies, 3 runs (12 atoms, 36 k-points, bands at 45 k-points): 6 to 9 s each on 16 vCPUs, summing to 24 s.", "Together these used 38 vCPU-minutes."]}}